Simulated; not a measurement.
{"title": "First ligand exchange, on α-cristobalite SiO₂(101) with 4.9 single silanols per nm²: AlMe₂(OiPr) monomer binds at O–H and loses Me as CH₄", "sort": "first ligand exchange", "process": "Steps of this sort occur in a precursor's half-cycle of atomic layer deposition. These molecules and this surface are one of many combinations that were calculated for comparison, and need not be a working process.", "equation": "O–H* + AlMe₂(OiPr) → O–AlMe(OiPr)* + CH₄", "notation": "A star marks what is bound to the surface. Me is methyl and OiPr is isopropoxo. AlMe₂(OiPr) arrives as a monomer. Such compounds can form dimers or chains, and the energies leave out what it takes to part those.", "surface": "α-cristobalite SiO₂(101) with 4.9 single silanols per nm²", "molecules": ["AlMe₂(OiPr), isopropoxodimethylaluminium (DMAI)", "CH₄, methane"], "series": [{"series": "on several surfaces: AlMe₂(OiPr) monomer binds at X–H and loses Me as CH₄", "what_changes": "the surface", "here": "α-cristobalite SiO₂(101) with 4.9 single silanols per nm²"}, {"series": "on α-cristobalite SiO₂(101) with 4.9 single silanols per nm²: MMe₂(OiPr) binds at O–H and loses Me as CH₄", "what_changes": "the central atom M", "here": "Al (monomer)"}, {"series": "on α-cristobalite SiO₂(101) with 4.9 single silanols per nm²: a precursor of Al binds at O–H and loses Me as CH₄", "what_changes": "the rest of the precursor", "here": "AlMe₂(OiPr) monomer"}, {"series": "on α-cristobalite SiO₂(101) with 4.9 single silanols per nm²: AlMe₂(OiPr) monomer binds at O–H and loses L as HL", "what_changes": "which ligand L reacts", "here": "Me"}, {"series": "on α-cristobalite SiO₂(101) with 4.9 single silanols per nm²: AlMe₂(OiPr) monomer loses one Me after another, the first as it arrives from the gas", "what_changes": "the number of ligands already lost", "here": 0}], "method": {"slab": "The slab was cut from the bulk crystal, with two sheets of tetrahedra. Its lowest layers are held at the bulk's places, and their cut bonds are capped with H. Its top was annealed with the learned potential PET-MAD-S 1.6, and r²SCAN+rVV10 then chose among several forms. The cell has r²SCAN+rVV10's own lattice constants. For this record DFT relaxed all but the 40 held atoms of the slab's 112 (Si₃₂H₁₆O₆₄), in a periodic cell of 12.86 by 12.86 Å at 99° (1.63 nm²) that is 27.5 Å high.", "dft": "Plane-wave PAW DFT in our DFT code, with a cutoff of 540 eV (around which the plane waves fade out), the Γ point alone, Gaussian smearing of 0.01 eV and a dipole correction. Each gas is one molecule in a box, at the same cutoff. Structures were converged on r²SCAN+rVV10's own forces, to 0.03 eV/Å unless a doubt says otherwise, by our optimiser, in which a learned potential only chooses the next point. Each energy is then a single point with a search for lower electronic states, magnetic ones included. The values in HSE06-D3(BJ), rev-vdW-DF2, RPBE and ωB97M-V are such single points on r²SCAN+rVV10's structures, and not those methods' own minima or saddles. RPBE has no dispersion term, so can put a state that dispersion binds, as it does a large adsorbed molecule, far too high.", "search": "Paths were searched with the potential PET-MAD (PET-MAD-S 1.6, learned from r²SCAN without spin), with D3(BJ) added. From 16 choices of reacting atoms it relaxed 224 poses with the bonds half made, tried to climb from 32 of them to saddles, and drove the bonds from 20 other starts, and found 47 paths, repeats included. The choices were of these sorts: at an OH bonded to one Si, with that group's own hydrogen; at an OH bonded to one Si, with the proton of a neighbour, an OH bonded to one Si; at an OH bonded to one Si, with that group's own hydrogen, from a start that also touches an OH bonded to one Si. A second learned potential made 192 further searches for saddles and relaxed 200 poses of the adsorbed gas. 11 of the lowest paths were then tried in DFT. The record gives one that runs downhill from the gas if there is one, and otherwise the lowest, preferring those without side reactions. Each saddle has a negative curvature in DFT, and was followed down on both sides. A lower path, or another reaction altogether, may exist. Any barrier between the gas and the path's start wasn't searched for in DFT.", "clusters": "A value “on a cluster” is the slab's in ωB97M-V, plus the named method's less ωB97M-V's on C5H21AlO3Si2, which is cut from each structure around the reacting atoms, with H on its 6 cut bonds. A gas is its own cluster. Those runs are our DFT code's, all-electron and scalar-relativistic, with the functionals in x2c-TZVPPall with added diffuse functions, and with no counterpoise correction. CCSD(T) is on restricted Hartree–Fock orbitals, with a frozen core and frozen natural orbitals, in x2c-TZVPPall, and MP2 adds the step to x2c-QZVPPall with diffuse functions, without extrapolating. Whatever the cluster leaves out, such as most of a molecule's binding by dispersion, stays the hybrid's. As a test of the cut, the change from r²SCAN+rVV10 to ωB97M-V in the barrier differs by 0.00 eV between cluster and slab, or 0% of that value.", "zero_point_terms": "They are harmonic, from the vibrations of 16 atoms at and around the reacting bonds, with all the others held. Each is for r²SCAN+rVV10's own states, and needn't suit a method whose value is between others. None is given for a value whose free molecule isn't wholly among those atoms.", "warnings": "The optimiser's points go through the program's interface for dynamics, which can warn of a trajectory's energy whenever the search jumps to an unrelated structure. A real change of electronic state at a given structure shows against its single point, and is then listed as a doubt."}, "known_errors": ["This sort of step missed our check against measurements. Against 4 measured apparent activation energies, of silanes with silica's OH and of water with Al–CH₃, with zero-point terms added, r²SCAN+rVV10 was off by 0.27 eV on average (31% of their mean size), and too low in 2. On the same structures the error was 0.26 eV (30%) in HSE06-D3(BJ), 0.28 eV (33%) in rev-vdW-DF2, 0.48 eV (56%) in RPBE. Of 5 differences over 0.3 eV between those cases, r²SCAN+rVV10 had the right sign in 3, and was off by 0.45 eV (55%) on average. One reference was measured in supercritical CO₂, and one is our slope through two measured rates. No barrier of a metal precursor, or on a nitride, was checked. As a rough test of energies, one molecule's ligand exchanges in r²SCAN+rVV10 released this share of a whole cycle's measured heat, which includes the film's condensation: 72% for Al₂O₃.", "In 97 random steps of this kind, searched with one potential, a second search with twice the tries found a path more than 0.1 eV lower, or one with no barrier, in 16, where barriers averaged 0.9 eV. Three slower ones hadn't ended, and neither search can find a mechanism that wasn't among its routes.", "On our structures, mostly of non-metals, VASP's single points repeated 133 of r²SCAN+rVV10's barriers to 0.008 eV on average (1% of their mean size), and 159 reaction energies to 0.012 eV (1%). A finer k-mesh moved such values by under 0.01 eV on average (under 1%), and by 0.17 eV at most.", "Energies are electronic ones, extrapolated to no smearing, with no zero-point, thermal or entropy terms and no spin–orbit coupling. They hold for this slab and coverage, and the slab's size wasn't varied for this case."], "reacting_bonds": {"site_and_mechanism": "at an OH bonded to one Si, with that group's own hydrogen, from a start that also touches an OH bonded to one Si", "bonds_to_form": ["H102–C118", "Al113–O98"], "bonds_to_break": ["O98–H102", "Al113–C118"], "pairs_that_the_search_drew_together": ["Al113–O105"]}, "outcome": "One saddle was found on the path.", "values": [{"quantity": "barrier", "definition": "The energy of the saddle less that of the adsorbed complex. The path itself starts 0.24 eV above the latter, and no barrier between those two was calculated.", "eV": {"r²SCAN+rVV10": 0.57, "CCSD(T) on a cluster": 0.7, "HSE06-D3(BJ)": 0.57, "rev-vdW-DF2": 0.54, "RPBE": 0.57, "ωB97M-V": 0.68}, "agreement": "The slab's 4 methods with dispersion span 0.14 eV, or 25% of r²SCAN+rVV10's value.", "zero_point_term_to_add_eV": {"r²SCAN+rVV10": -0.11}}, {"quantity": "saddle's energy from the gas", "definition": "The energy of the saddle less that of the reactants apart. It's negative where the saddle lies below the gas's level.", "eV": {"r²SCAN+rVV10": -1.08, "CCSD(T) on a cluster": -0.89, "HSE06-D3(BJ)": -1.05, "rev-vdW-DF2": -0.9, "RPBE": 0.16, "ωB97M-V": -0.9}, "agreement": "The slab's 4 methods with dispersion agree on the sign, and span 0.18 eV, or 17% of r²SCAN+rVV10's value. RPBE, without dispersion, has the opposite sign to r²SCAN+rVV10."}, {"quantity": "reverse barrier", "definition": "The energy of the saddle less that of the path's end.", "eV": {"r²SCAN+rVV10": 2.29, "CCSD(T) on a cluster": 2.49, "HSE06-D3(BJ)": 2.25, "rev-vdW-DF2": 2.21, "RPBE": 2.2, "ωB97M-V": 2.4}, "agreement": "The slab's 4 methods with dispersion span 0.19 eV, or 8% of r²SCAN+rVV10's value.", "zero_point_term_to_add_eV": {"r²SCAN+rVV10": -0.12}}, {"quantity": "adsorption energy", "definition": "The energy of the adsorbed complex less that of the reactants apart. It's negative where the gas binds, before it reacts. Only places near the reacting sites were searched.", "eV": {"r²SCAN+rVV10": -1.65, "CCSD(T) on a cluster": -1.58, "HSE06-D3(BJ)": -1.63, "rev-vdW-DF2": -1.44, "RPBE": -0.42, "ωB97M-V": -1.59}, "agreement": "The slab's 4 methods with dispersion agree on the sign, and span 0.21 eV, or 13% of r²SCAN+rVV10's value. RPBE, without dispersion, has the same sign as r²SCAN+rVV10."}, {"quantity": "reaction energy", "definition": "The energy of the products apart less that of the reactants apart. It's negative where the step releases energy. The surface after was relaxed from this path's end, and may not be in its lowest form.", "eV": {"r²SCAN+rVV10": -3.2, "CCSD(T) on a cluster": -3.21, "HSE06-D3(BJ)": -3.13, "rev-vdW-DF2": -2.97, "RPBE": -2.16, "ωB97M-V": -3.14}, "agreement": "The slab's 4 methods with dispersion agree on the sign, and span 0.23 eV, or 7% of r²SCAN+rVV10's value. RPBE, without dispersion, has the same sign as r²SCAN+rVV10."}, {"quantity": "reaction energy before anything leaves", "definition": "The energy of the path's end less that of the reactants apart.", "eV": {"r²SCAN+rVV10": -3.37, "CCSD(T) on a cluster": -3.38, "HSE06-D3(BJ)": -3.31, "rev-vdW-DF2": -3.11, "RPBE": -2.05, "ωB97M-V": -3.31}, "agreement": "The slab's 4 methods with dispersion agree on the sign, and span 0.26 eV, or 8% of r²SCAN+rVV10's value. RPBE, without dispersion, has the same sign as r²SCAN+rVV10."}, {"quantity": "desorption energy of what leaves", "definition": "The energy of the products apart less that of the path's end. It includes the surface's relaxation afterwards, and no barrier to it was searched for.", "eV": {"r²SCAN+rVV10": 0.17, "CCSD(T) on a cluster": 0.17, "HSE06-D3(BJ)": 0.18, "rev-vdW-DF2": 0.14, "RPBE": -0.11, "ωB97M-V": 0.17}, "agreement": "The slab's 4 methods with dispersion agree on the sign, and span 0.04 eV, or 24% of r²SCAN+rVV10's value. RPBE, without dispersion, has the opposite sign to r²SCAN+rVV10.", "zero_point_term_to_add_eV": {"r²SCAN+rVV10": -0.03}}], "rate_constants": {"about": "log₁₀ of rates in s⁻¹ over one saddle at one site, by harmonic transition-state theory. Each takes its method's energies, and r²SCAN+rVV10's quantum vibrations of the atoms that the zero-point terms cover, with those under 50 cm⁻¹ raised to that. The spread is that of the methods with dispersion. It isn't the whole error, since tunnelling, other paths, anharmonic motion and the other atoms' entropy are left out. None is given where a barrier is too low for the theory, or from a molecule that the method binds by under 3kT. They haven't been checked against measurements, and aren't rates of growth or etching.", "tables": [{"of": "From the adsorbed complex over the saddle. The molecule can desorb instead, so this doesn't rank gases by how readily they react.", "rates": [{"celsius": 100, "log10_per_second": {"r²SCAN+rVV10": 7.0, "CCSD(T) on a cluster": 5.3, "HSE06-D3(BJ)": 6.9, "rev-vdW-DF2": 7.3, "RPBE": 6.9, "ωB97M-V": 5.4}, "spread_in_decades": 2.0}, {"celsius": 200, "log10_per_second": {"r²SCAN+rVV10": 8.4, "CCSD(T) on a cluster": 7.0, "HSE06-D3(BJ)": 8.3, "rev-vdW-DF2": 8.7, "RPBE": 8.3, "ωB97M-V": 7.2}, "spread_in_decades": 1.7}, {"celsius": 300, "log10_per_second": {"r²SCAN+rVV10": 9.3, "CCSD(T) on a cluster": 8.2, "HSE06-D3(BJ)": 9.2, "rev-vdW-DF2": 9.5, "RPBE": 9.3, "ωB97M-V": 8.3}, "spread_in_decades": 1.3}, {"celsius": 400, "log10_per_second": {"r²SCAN+rVV10": 9.9, "CCSD(T) on a cluster": 9.0, "HSE06-D3(BJ)": 9.9, "rev-vdW-DF2": 10.1, "RPBE": 9.9, "ωB97M-V": 9.1}, "spread_in_decades": 1.1}]}, {"of": "Backwards from the path's end over the saddle. The molecule can desorb instead, so this doesn't rank gases by how readily they react.", "rates": [{"celsius": 100, "log10_per_second": {"r²SCAN+rVV10": -17.8, "CCSD(T) on a cluster": -20.5, "HSE06-D3(BJ)": -17.3, "rev-vdW-DF2": -16.7, "RPBE": null, "ωB97M-V": -19.4}, "spread_in_decades": 3.8}, {"celsius": 200, "log10_per_second": {"r²SCAN+rVV10": -11.6, "CCSD(T) on a cluster": -13.8, "HSE06-D3(BJ)": -11.3, "rev-vdW-DF2": null, "RPBE": null, "ωB97M-V": -12.9}}]}]}, "notes": ["A separate search over sites and conformers found no product of this equation alone that lies more than 0.05 eV below this path's.", "In the potential, 1 of the 47 paths that were found reached the product with no saddle."], "states": {"about": "All of these are r²SCAN+rVV10's, unless a key names another method. An atom's number is its place in the cell, and a bonded neighbour is any atom within about 1.3 times the sum of the covalent radii, which at a saddle can be a mere contact. Energies count from the surface before the step, with any arriving gas far away. An imaginary wavenumber is from DFT's curvature along a direction that the optimiser's model gave, so its size is a lower limit. Stiff vibrations are the harmonic ones above 1300 cm⁻¹, of the atoms around the reacting bonds alone. A slab's gap and edges are those of the whole thin slab at its k-points, surface states and underside included, so they aren't the material's own. Where a molecule has no bound empty level, its LUMO is a state of its box. The dipole is the whole cell's, and is positive where its positive end is on top.", "in_order": [{"state": "the surface before the step", "is": "a minimum", "lengths_Å": {"O98–H102": 0.97}, "stiff_vibrations_per_cm": [3731, 3802], "bonded_neighbours_Å": {"O98": "H102 0.97, Si74 1.63", "H102": "O98 0.97", "O105": "H109 0.96, Si81 1.63"}, "bader_charges_e": {"O98": -1.46, "H102": 0.62, "O105": -1.45}, "gap_eV": {"r²SCAN+rVV10": 6.72, "HSE06-D3(BJ)": 7.77}, "band_edges_from_the_vacuum_eV": {"r²SCAN+rVV10": {"highest_filled": -8.31, "lowest_empty": -1.59}, "HSE06-D3(BJ)": {"highest_filled": -9.17, "lowest_empty": -1.4}}, "dipole_e_Å": -0.08}, {"state": "the arriving gas", "is": "a molecule of AlC₅H₁₃O", "lengths_Å": {"Al113–C118": 1.95}, "bonded_neighbours_Å": {"Al113": "O125 1.70, C114 1.94, C118 1.95", "C118": "H119 1.09, H121 1.09, H120 1.09, Al113 1.95"}, "bader_charges_e": {"Al113": 2.4, "C118": -0.75}, "homo_lumo_gap_eV": {"r²SCAN+rVV10": 5.97, "HSE06-D3(BJ)": 6.39}}, {"state": "the adsorbed complex", "is": "a minimum off the path, the lowest that was found with the gas whole, which may lie at another site", "energy_eV": -1.65, "lengths_Å": {"Al113–C118": 1.96, "Al113–O105": 1.96, "O125–H102": 1.66}, "bonded_neighbours_Å": {"H102": "O98 0.99", "O105": "H109 0.97, Si81 1.68, Al113 1.96", "Al113": "O125 1.80, O105 1.96, C114 1.95, C118 1.96", "C118": "H121 1.09, H119 1.10, H120 1.10, Al113 1.96", "O125": "C123 1.46, Al113 1.80"}, "bader_charges_e": {"H102": 0.66, "O105": -1.52, "Al113": 2.46, "C118": -0.72, "O125": -1.36, "sum over the atoms from the gas": 0.1}, "gap_eV": {"r²SCAN+rVV10": 4.94, "HSE06-D3(BJ)": 5.76}, "dipole_e_Å": 0.06}, {"state": "the path's start", "is": "a minimum", "energy_eV": -1.41, "lengths_Å": {"H102–C118": 2.84, "Al113–O98": 1.96, "O98–H102": 0.98, "Al113–C118": 1.96, "Al113–O105": 3.78}}, {"state": "the saddle", "is": "a saddle", "energy_eV": -1.08, "lengths_Å": {"H102–C118": 1.57, "Al113–O98": 1.89, "O98–H102": 1.12, "Al113–C118": 2.08, "Al113–O105": 3.2}, "angles_deg": {"O98–H102–C118": 149, "Al113–C118–H102": 59, "H102–O98–Al113": 71, "C118–Al113–O98": 82}, "imaginary_wavenumber_per_cm": 810, "bonded_neighbours_Å": {"O98": "H102 1.12, Si74 1.64, Al113 1.89", "H102": "O98 1.12, Al113 1.84", "O105": "H109 0.96, Si81 1.62", "Al113": "O125 1.74, O98 1.89, H102 1.84, C114 1.94, C118 2.08", "C118": "H119 1.09, H121 1.10, H120 1.10, Al113 2.08"}, "bader_charges_e": {"O98": -1.57, "H102": 0.55, "O105": -1.46, "Al113": 2.48, "C118": -0.69}, "gap_eV": {"r²SCAN+rVV10": 5.24, "HSE06-D3(BJ)": 6.1}, "dipole_e_Å": 0.05}, {"state": "the path's end", "is": "a minimum", "energy_eV": -3.37, "lengths_Å": {"H102–C118": 1.09, "Al113–O98": 1.73, "O98–H102": 2.64, "Al113–C118": 3.86, "Al113–O105": 1.99}, "bonded_neighbours_Å": {"O98": "Si74 1.59, Al113 1.73", "H102": "C118 1.09", "O105": "H109 0.97, Si81 1.69, Al113 1.99", "Al113": "O98 1.73, O125 1.74, O105 1.99, C114 1.94", "C118": "H120 1.09, H102 1.09, H121 1.09, H119 1.09"}, "bader_charges_e": {"O98": -1.69, "H102": 0.01, "O105": -1.51, "Al113": 2.52, "C118": 0.0}, "gap_eV": {"r²SCAN+rVV10": 5.28, "HSE06-D3(BJ)": 6.22}, "dipole_e_Å": 0.06}, {"state": "the surface after the step", "is": "a minimum", "lengths_Å": {"Al113–O98": 1.73, "Al113–O105": 1.99}, "stiff_vibrations_per_cm": [1450, 1454, 3007, 3076, 3084, 3650], "bonded_neighbours_Å": {"O98": "Si74 1.59, Al113 1.73", "O105": "H109 0.97, Si81 1.69, Al113 1.99", "Al113": "O98 1.73, O125 1.74, O105 1.99, C114 1.94"}, "bader_charges_e": {"O98": -1.69, "O105": -1.51, "Al113": 2.52}, "gap_eV": {"r²SCAN+rVV10": 5.27, "HSE06-D3(BJ)": 6.22}, "band_edges_from_the_vacuum_eV": {"r²SCAN+rVV10": {"highest_filled": -6.73, "lowest_empty": -1.46}, "HSE06-D3(BJ)": {"highest_filled": -7.49, "lowest_empty": -1.27}}, "dipole_e_Å": 0.04}, {"state": "the leaving gas", "is": "a molecule of CH₄", "lengths_Å": {"H102–C118": 1.09}, "bonded_neighbours_Å": {"H102": "C118 1.09", "C118": "H120 1.09, H119 1.09, H121 1.09, H102 1.09"}, "bader_charges_e": {"H102": -0.01, "C118": 0.02}, "homo_lumo_gap_eV": {"r²SCAN+rVV10": 9.74, "HSE06-D3(BJ)": 10.18}}]}, "structures": {"about": "Positions in Å of the reacting groups and the atoms that hold them, with the vacuum along +z. The slab is periodic in its plane, so two bonded atoms may be printed a cell apart. The minima and saddles are r²SCAN+rVV10's.", "the path's start": "Si74 1.14 10.55 12.25; Si81 5.14 12.23 12.82; O98 0.93 11.33 13.72; H102 0.17 11.94 13.65; O105 5.09 11.63 14.31; H109 4.38 11.04 14.58; Al113 1.54 11.46 15.58; C114 2.77 9.95 15.83; H115 2.21 9.11 16.26; H116 3.57 10.16 16.54; H117 3.24 9.54 14.93; C118 -0.22 11.53 16.43; H119 -0.79 10.60 16.31; H120 -0.85 12.33 16.02; H121 -0.16 11.72 17.50; C122 2.74 13.87 17.67; C123 3.33 13.55 16.31; C124 3.97 14.78 15.67; O125 2.32 13.04 15.44; H126 3.50 14.27 18.34; H127 2.31 12.98 18.13; H128 1.95 14.61 17.57; H129 4.10 12.78 16.42; H130 4.35 14.54 14.67; H131 3.24 15.58 15.58; H132 4.80 15.14 16.28", "the saddle": "Si74 1.18 10.61 12.35; Si81 5.05 12.25 12.75; O98 1.28 11.24 13.86; H102 0.42 11.42 14.55; O105 4.78 11.51 14.17; H109 4.93 10.55 14.21; Al113 1.92 11.68 15.58; C114 2.92 10.30 16.52; H115 2.44 10.00 17.46; H116 3.93 10.62 16.76; H117 3.00 9.39 15.91; C118 -0.12 11.76 15.99; H119 -0.36 10.90 16.62; H120 -1.00 11.91 15.35; H121 -0.10 12.66 16.61; C122 3.33 14.11 17.65; C123 3.66 13.83 16.20; C124 4.15 15.06 15.47; O125 2.50 13.32 15.54; H126 4.21 14.50 18.18; H127 3.00 13.20 18.16; H128 2.53 14.85 17.72; H129 4.44 13.06 16.15; H130 4.35 14.85 14.42; H131 3.40 15.86 15.52; H132 5.07 15.43 15.92", "the path's end": "Si74 1.24 10.67 12.40; Si81 4.99 12.30 12.66; O98 1.61 11.27 13.82; H102 -0.56 12.06 15.09; O105 4.57 11.52 14.09; H109 4.96 10.64 14.21; Al113 2.81 11.63 15.01; C114 3.12 10.34 16.43; H115 2.24 10.24 17.08; H116 3.96 10.59 17.08; H117 3.32 9.34 16.03; C118 -0.82 12.38 16.10; H119 -0.47 11.63 16.82; H120 -1.90 12.50 16.19; H121 -0.33 13.33 16.31; C122 2.69 14.52 17.44; C123 3.55 14.01 16.30; C124 4.29 15.14 15.59; O125 2.72 13.33 15.35; H126 3.30 15.04 18.18; H127 2.17 13.69 17.92; H128 1.95 15.22 17.06; H129 4.29 13.30 16.70; H130 4.88 14.75 14.76; H131 3.59 15.87 15.20; H132 4.97 15.65 16.28"}, "run_times": ["search for the step's paths with the learned potential PET-MAD and D3(BJ) (132 atoms): 6,184 s on 16 vCPUs (AMD EPYC).", "first guesses at the step's saddles with the learned potential PET-MAD and D3(BJ) (132 atoms): 565 s on 16 vCPUs (AMD EPYC).", "searches for saddles and their ends with a learned potential, and not DFT, 3 runs (132 atoms): 30 to 223 s each on one shared H100.", "turning groups about their bonds, with no energies: 2 s on 4 vCPUs (AMD EPYC).", "relaxations with a learned potential, and not DFT, 2 runs (127 to 132 atoms): 51 to 65 s each on one shared H100.", "checks of the proposed structures with the learned potential PET-MAD and D3(BJ), 2 runs (132 atoms): 47 to 554 s each on 8 vCPUs (AMD EPYC, Intel Xeon).", "r²SCAN+rVV10 relaxation in our DFT code, with the learned potential PET-MAD choosing the steps, 10 runs (112 to 132 atoms): 40 to 96 s each on 16 vCPUs (AMD EPYC).", "r²SCAN+rVV10 single point in our DFT code, with a search for lower electronic states, 13 runs (112 to 132 atoms): 43 to 155 s each on 16 vCPUs (AMD EPYC, Intel Xeon).", "r²SCAN+rVV10 relaxation of a molecule in our DFT code, with the learned potential PET-MAD choosing the steps, 3 runs (5 to 20 atoms): 22 to 46 s each on 8 vCPUs (AMD EPYC).", "r²SCAN+rVV10 single point of a molecule in our DFT code, with a search for lower electronic states, 3 runs (5 to 20 atoms): 19 to 35 s each on 8 vCPUs (AMD EPYC).", "r²SCAN+rVV10 search for saddles and their ends in our DFT code, with the learned potential PET-MAD choosing the steps (132 atoms): 2,807 s on 16 vCPUs (AMD EPYC).", "search for the lowest product with the learned potential PET-MAD and D3(BJ) (132 atoms): 746 s on 16 vCPUs (AMD EPYC).", "rev-vdW-DF2 single point of a molecule in our DFT code, with a search for lower electronic states, 2 runs (5 to 20 atoms): 17 to 29 s each on 8 vCPUs (AMD EPYC).", "RPBE single point of a molecule in our DFT code, with a search for lower electronic states, 2 runs (5 to 20 atoms): 7 to 18 s each on 8 vCPUs (AMD EPYC).", "HSE06-D3(BJ) single point of a molecule in our DFT code, with a search for lower electronic states (20 atoms): 15 s on one H200.", "ωB97M-V single point of a molecule in our DFT code, with a search for lower electronic states (20 atoms): 18 s on one H200.", "HSE06-D3(BJ) single point of a molecule in our DFT code, with a search for lower electronic states (5 atoms): 14 s on 8 vCPUs (AMD EPYC).", "ωB97M-V single point of a molecule in our DFT code, with a search for lower electronic states (5 atoms): 47 s on 8 vCPUs (AMD EPYC).", "rev-vdW-DF2 single point in our DFT code, with a search for lower electronic states (112 atoms): 34 s on 16 vCPUs (AMD EPYC).", "RPBE single point in our DFT code, with a search for lower electronic states (112 atoms): 29 s on 16 vCPUs (AMD EPYC).", "HSE06-D3(BJ) single point in our DFT code, with a search for lower electronic states (112 atoms): 18 s on one H200.", "ωB97M-V single point in our DFT code, with a search for lower electronic states (112 atoms): 29 s on one H200.", "rev-vdW-DF2 single points on 4 structures in our DFT code, with a search for lower electronic states (132 atoms): 235 s on 16 vCPUs (AMD EPYC).", "RPBE single points on 4 structures in our DFT code, with a search for lower electronic states (132 atoms): 141 s on 16 vCPUs (AMD EPYC).", "HSE06-D3(BJ) single points on 4 structures in our DFT code, with a search for lower electronic states (132 atoms): 52 s on one H200.", "ωB97M-V single points on 4 structures in our DFT code, with a search for lower electronic states (132 atoms): 117 s on one H200.", "r²SCAN+rVV10 force constants by finite differences in our DFT code, 5 runs (112 to 132 atoms): 234 to 1,159 s each on 16 vCPUs (AMD EPYC).", "r²SCAN+rVV10 force constants by finite differences in our DFT code, 2 runs (5 to 20 atoms): 91 to 292 s each on 8 vCPUs (AMD EPYC).", "single points of a molecule or a capped cluster in HSE06-D3(BJ), ωB97M-V, r²SCAN+rVV10, in a triple-zeta basis, in our DFT code, 7 runs (5 to 32 atoms): 5 to 52 s each on 8 vCPUs (AMD EPYC).", "CCSD(T) of a molecule or a capped cluster in a triple-zeta basis, with MP2 in a quadruple-zeta one, in our DFT code, 2 runs (5 to 12 atoms): 8 to 46 s each on 8 vCPUs (AMD EPYC).", "CCSD(T) of a molecule or a capped cluster in a triple-zeta basis, with MP2 in a quadruple-zeta one, in our DFT code (20 atoms): 32 s on 16 vCPUs (AMD EPYC).", "CCSD(T) of a molecule or a capped cluster in a triple-zeta basis, with MP2 in a quadruple-zeta one, in our DFT code, 4 runs (27 to 32 atoms): 118 to 261 s each on 32 vCPUs (AMD EPYC)."]}